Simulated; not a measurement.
{"formula": "C10H10O4", "space_group": "P2_1/c", "property": "refractive index and optical absorption", "method": {"name": "r²SCAN+rVV10 by independent particles, moved to HSE06's gap, without excitons, local fields, phonons or spin–orbit coupling", "program": "dft", "known_error": "In our tests on three crystals of molecules or rare-gas atoms the refractive index was 6 to 9% too high, partly because their relaxed cells are denser than the measured ones."}, "notes": ["Local fields, which are strong in a molecule or a molecular ion, would lower the index most along its bonds, and can halve the birefringence, though they hardly changed a carbonate's.", "The onsets rest on HSE06's gap, which is too narrow in such crystals, and leave out excitons, which lower a real edge and so take back much of that error, or reverse it. In our two tests, that gap lay 0.3 and 0.4 eV above the measured edge of absorption.", "Coordinates of k are in the reciprocal axes of the conventional cell.", "The remaining notes are on the crystal's structure and ground state.", "In a crystal of molecules, the gap in r²SCAN+rVV10 was typically 35 to 45% narrower than by G₀W₀ in our tests."], "caution": "The crystal's structure or ground state is in some doubt; see the notes after the results.", "structure": {"cell": {"a": 7.191, "b": 5.548, "c": 11.489, "beta": 101.86}, "sites": [["C", "4e", 0.0469, 0.2172, 0.4518], ["C", "4e", 0.0765, 0.5549, 0.116], ["C", "4e", 0.1243, 0.1618, 0.5699], ["C", "4e", 0.3124, 0.7423, 0.259], ["C", "4e", 0.3795, 0.7188, 0.8889], ["H", "4e", 0.0814, 0.116, 0.9121], ["H", "4e", 0.2203, 0.215, 0.1257], ["H", "4e", 0.2644, 0.7237, 0.9371], ["H", "4e", 0.4786, 0.6358, 0.422], ["H", "4e", 0.4556, 0.5483, 0.9026], ["O", "4e", 0.1501, 0.6074, 0.2354], ["O", "4e", 0.3885, 0.6844, 0.6815]], "relaxed_in": "r²SCAN+rVV10", "starting_structure": "a measured one from the Crystallography Open Database"}, "values": {"refractive_index_at_long_wavelengths": 1.66, "electronic_permittivity": 2.75, "refractive_index_at_589_nm": 1.69, "refractive_index_at_589_nm_by_polarisation": {"at 14° from a": 1.61, "along b": 1.68, "at 26° from c": 1.77}, "birefringence_at_long_wavelengths": 0.15, "birefringence_at_589_nm": 0.165, "abbe_number": 34, "onset_of_direct_absorption_at_1_per_μm_eV": 5.48, "onset_above_band_gap_eV": 0.04, "onset_of_direct_absorption_at_10_per_μm_eV": 5.67, "direct_absorption_at_589_nm_per_μm": 0, "efficiency_of_an_ideal_solar_cell_0.5_μm_thick_by_direct_absorption_percent": 0.0}, "ground_state": {"method": "r²SCAN+rVV10", "program": "dft", "energy_above_hull_meV_per_atom": 206, "magnetic_order": "none"}, "notes_on_the_results": {"notes": ["Every transition is moved up by 0.91 eV, which makes the least direct gap 5.46 eV, as in HSE06. The band gap in HSE06 is 5.44 eV, and without phonons nothing is absorbed between the two.", "The transition across r²SCAN+rVV10's least direct gap, at the zone-boundary point k = (0.5, 0, 0), is weak: its Kane energy 2|p|²/m is 0.18 eV, as a mean over polarisations. The first transition at that point whose mean Kane energy is 1 eV or more lies 0.23 eV higher.", "Some polarisation reaches 1 per μm at 5.46 eV, and at 5.72 eV all of them do, a spread of 0.26 eV. The first polarisation lies perpendicular to the bc plane and the last along c, 89° apart.", "Up to 12 eV, the mean ε₂, smoothed by 0.1 eV, has peaks of 5.0 at 6.2 eV, 1.9 at 8.0 eV and 1.5 at 9.3 eV.", "The remaining notes are on the crystal's structure and ground state.", "Its volume ends 9% smaller and its cell's a ends 7% shorter than in the measured structure from which it began. The calculation leaves out thermal and zero-point expansion."]}, "run_times": {"this_property": ["HSE06 single point with band energies (48 atoms, 12 k-points, bands at 6 k-points): 18 s on 16 vCPUs (AMD EPYC).", "r²SCAN+rVV10 single point with independent-particle optics (48 atoms, 36 k-points, 18-point k-mesh for the optics, 186 bands, k·p interpolation between the k-points): 25 s on 16 vCPUs (AMD EPYC).", "r²SCAN+rVV10 single point with independent-particle optics (48 atoms, 36 k-points, 1 k-point for the optics, 77 empty bands): 18 s on 16 vCPUs (AMD EPYC).", "Together these used 16 vCPU-minutes."]}}